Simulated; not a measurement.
{"formula": "Sr2Pd3Ga2", "space_group": "C2/m", "property": "orbital make-up of the electronic states", "method": {"name": "r²SCAN, with Löwdin's projections of the states", "program": "our DFT code", "known_error": "In our tests on 61 crystals, our DFT code and VASP agreed within 0.05 eV on a centre and 1 point on a share nine times in ten, but another choice of orbitals often changes a share by 10 to 60% of itself, and typically moves a centre by 0.1 eV, or by 0.3 for an early metal's d and 0.7 for a metal's p."}, "notes": ["Our DFT code projects the states on free atoms' orbitals, made orthogonal by Löwdin's method, and our own script averages over energy, so counts and shares are approximate.", "A shell's centre is the mean energy of the middle 80% of its filled states, over all its element's atoms, and its marks are the means around their 10% and 90% points. Its count includes its share of the bonds, so a formally empty shell has one too.", "Energies are from the Fermi level, and states are counted down to −12 eV, or −17 for Ga 4s and Ga 4p. A shell may have gaps between its marks, so its centre is a mean and needn't be a level. Weight in a distant band can pull a mark far out, and the centre too.", "Densities of states are of both spins, and are converged to about 5%, except beside narrow peaks and in dips. Those at the Fermi level are averaged over about 0.1 eV, so beside a steep edge they take in its tail.", "The rest of the states lies in shells that aren't named, such as most elements' outer s, or in no orbital, as between the atoms. Most metals' empty p shells aren't projected on, so their neighbours' counts and shares take in part of that weight.", "The empty d shell of Sr is projected on for the shares, and not for the counts.", "The d shell of Sr is wide enough to take in part of the neighbours' states, so its weight at the Fermi level can be too high."], "structure": {"cell": {"a": 11.526, "b": 4.021, "c": 7.318, "beta": 115.07}, "sites": [["Sr", "4i", 0.3698, 0, 0.2487], ["Pd", "2a", 0, 0, 0], ["Pd", "4i", 0.153, 0, 0.4313], ["Ga", "4i", 0.3643, 0, 0.7817]], "relaxed_in": "r²SCAN", "starting_structure": "a calculated one from the Alexandria database"}, "values": {"filled_shells": {"Pd 4d": {"electrons_per_atom": 9.4, "centre_eV": -3.0, "lower_mark_eV": -4.2, "upper_mark_eV": -1.8}, "Ga 4s": {"electrons_per_atom": 1.4, "centre_eV": -6.32, "lower_mark_eV": -7.9, "upper_mark_eV": -1.3}, "Ga 4p": {"electrons_per_atom": 2.4, "centre_eV": -2.49, "lower_mark_eV": -4.7, "upper_mark_eV": -0.3}}, "states_at_the_fermi_level_per_eV_per_atom": 0.45, "mean_states_per_eV_per_atom_in_ranges_from_the_fermi_level": {"−1.5 to 0 eV": 0.46, "−0.3 to 0 eV": 0.39, "0 to 0.3 eV": 0.49, "0 to 1.5 eV": 0.5}, "shares_at_the_fermi_level_percent": {"Ga 4p": 41, "Sr 4d": 24, "Pd 4d": 18, "Ga 4s": 4, "the rest": 14}, "states_at_the_fermi_level_per_eV_per_atom_of_its_element": {"Sr 4d": 0.37, "Pd 4d": 0.18, "Ga 4s": 0.056, "Ga 4p": 0.64}}, "ground_state": {"method": "r²SCAN", "program": "our DFT code", "energy_above_hull_meV_per_atom": 84, "magnetic_order": "none"}, "notes_on_the_results": {"notes": ["Within 1.5 eV of the Fermi level the density of states, per eV and atom and averaged over about 0.1 eV, is highest (0.59) at +1.05 eV. Within 1.5 eV of the Fermi level it is lowest (0.38) at −0.20 eV."]}, "run_times": {"this_property": ["Our DFT code, r²SCAN single point with density of states, 2 runs (7 atoms, 600 k-points, 3,240-point k-mesh for the density of states): 41 to 44 s each on 16 vCPUs (AMD EPYC).", "Of these, the runs added for the analysis of the shells (methods run: r²SCAN) used 11 vCPU-minutes.", "Of these, the runs added for the analysis of the Fermi level (methods run: r²SCAN) used 12 vCPU-minutes.", "A calculation may also rest on runs that weren't added for it."]}}